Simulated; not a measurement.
{"formula": "Y6S5", "space_group": "C2/m", "property": "surface energy and work function", "of": {"face": "(1 0 -1)", "termination": "Y6S5, with Y6S5 at 2.75 Å beneath it as cut"}, "method": {"name": "r²SCAN on a slab", "program": "dft", "known_error": "In our r²SCAN tests, work functions were 0.2 eV too low on average and up to 0.7 (37 faces of 16 crystals), and five elements' mean surface energies within 21% of measurement; compounds' are untested."}, "notes": ["The surface stress is rough: in our test on one face of a metal, it went from 0.8 to 1.9 N/m with the mesh and the thickness.", "The cut breaks 11.1 Y–S (2.72 to 2.75 Å) bonds per nm², for the two new faces together.", "The slab is bare and stoichiometric. A learned potential (PET-OMat) chose its cut and starting positions, from which r²SCAN relaxed it. A reconstruction may have been missed, and no other thickness was tried."], "structure": {"cell": {"a": 6.728, "b": 11.633, "c": 6.728, "beta": 109.52}, "sites": [["Y", "4i", 0.2487, 0, 0.7541], ["Y", "8j", 0.2496, 0.1679, 0.2501], ["S", "2a", 0, 0, 0], ["S", "4g", 0, 0.3315, 0], ["S", "4h", 0, 0.1657, 0.5]], "relaxed_in": "r²SCAN", "starting_structure": "a calculated one from the Alexandria database", "slab": {"atoms": 44, "thickness_A": 11.0, "surface_cell": {"a": 7.76, "b": 11.63, "gamma": 90.0}}}, "values": {"surface_energy_J_per_m2": 0.72, "work_function_eV": 2.49, "tensile_surface_stress_averaged_over_directions_N_per_m": 1.5, "outer_atoms_move_out_from_slab_middle_A": {"Y": {"least": -0.34, "greatest": -0.15}, "S": 0.18}}, "ground_state": {"method": "r²SCAN", "program": "dft", "energy_above_hull_meV_per_atom": 0, "magnetic_order": "none"}, "run_times": {"this_property": ["The learned potential PET-OMat, first guess at the structure, which DFT may not use (11 atoms): 11 s on 4 vCPUs (AMD EPYC).", "The learned potential PET-OMat, screening and relaxations of candidate slabs, 3 runs (at most 112 atoms): from 30 s (1 face) to 3.0 min (17 faces) on 16 vCPUs (AMD EPYC), summing to 4.3 min.", "r²SCAN relaxation in a fixed cell, 4 runs (cell with vacuum): from 38 s (44 atoms, 20 k-points, 5 steps) to 53 s (44 atoms, 24 k-points, 6 steps) on 16 vCPUs, summing to 3.0 min.", "r²SCAN single point, 8 runs: from 14 s (11 atoms, 891 k-points) to 78 s (44 atoms, 35 k-points, cell with vacuum) on 16 vCPUs, summing to 5.3 min.", "Together these used 3.4 vCPU-hours.", "These runs were for 4 cuts of its faces together."]}}